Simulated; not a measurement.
{"material": "Hf0.25Zr0.75O2 with Y on 12.5% of the cation sites and compensating vacancies on 3.12% of the O sites, stress-free", "wanted": "its permittivity, stiffness and piezoelectric constants", "series": ["Fluorite oxides with 4 Y on cation sites and 2 anion vacancies, in a cell of 32 formula units, stress-free: the host changes", "Hf0.25Zr0.75O2 with 4 X on cation sites and 2 anion vacancies, in a cell of 32 formula units, stress-free: the element X changes", "Hf0.25Zr0.75O2 with 2n Y on cation sites and n anion vacancies, in a cell of 32 formula units, stress-free: the number n changes"], "method": "Plane-wave PAW DFT in our DFT code, at 0 K, in a neutral periodic cell of 32 formula units, Zr21Hf7Y4O62, with a smooth cutoff centred at 570 eV (510 in HSE06). Structures were searched with the learned potential PET-MAD, and relaxed on the forces of r²SCAN+rVV10. The cations are in one fixed quasi-random arrangement. Vacancies and guest anions are on the lowest sites that a search of each stress-free phase found. The search for the tetragonal phase leans against forms in which Hf and Zr lose their eighth bond, so such a form can lie lower. The cell's edges are relaxed and its angles held, but for the monoclinic one. Values in r²SCAN, PBEsol, LDA and HSE06 are each relaxed again in that functional, on its own lattice. Gaps are between the last filled and the first empty level on four k-points that include Γ, after a search for lower electronic states. Optical permittivities and Born charges are by perturbation theory, on k-points that our DFT code refines. The ions' harmonic response, the stiffness and the Berry phases are by finite differences on the k-point (¼, ¼, ¼), and in HSE06 on those four points.", "definitions": "Permittivities are relative and at fixed strain, stiffnesses are at fixed field, and piezoelectric constants are the proper ones. All are those of one domain, with no part from moving walls, hopping defects or a change of phase. Axes 1, 2 and 3 are x, y and z, which lie along or near each cell's a, b and c. In the polar phase a is the long axis, and c points along the polarisation as counted from the fluorite structure. The tetragonal phase has a cell like the fluorite's, and its fourfold axis is that of its largest shift, which is usually a. d33f is along c, with the plane across it clamped. A mean is a third of the trace. The effective polar frequency is that at which one vibration with all the Born charges' strength would give the ions' part of the permittivity. The shifts are means along axis 3, for a field or a strain along it, and linearity is tested only there. Coordinations are Hoppe's effective ones.", "known_errors": ["Mean errors of r²SCAN+rVV10 against measurements at room temperature, with marks that were set beforehand: monoclinic and polar fluorites' static permittivity, 17% on 4 values (mark 25%); bulk yttria-stabilised zirconia's static permittivity, 21% on 4 values (mark 20%) and 44% on 1 change with doping, which misses; doped tetragonal and cubic films' static permittivity, 41% on 6 values (mark 25%), which misses; yttria-stabilised zirconia's optical permittivity, 9% on 1 value (mark 10%).", "For HfO2 and its alloys alone, the sizes were off by these amounts: static permittivity −31 to +145% (8 values).", "For ZrO2 and its alloys alone, the sizes were off by these amounts: static permittivity −11 to +27% (6 values); optical permittivity +9% (1 value).", "Laboratories differ by up to about half on these permittivities. Stiffnesses, piezoelectric constants, strained films and uncompensated vacancies weren't checked against measurements.", "Against denser k-meshes, in one or two doped cells, the semilocal permittivities, stiffnesses and e33 moved by 0.2% at most, and the shears' e by under 2%, but the one k-point splits tetragonal HfO2's two equal principal values by up to 6%.", "In 16 polar cells VASP, along our DFT code's patterns of shifts, differed on average by 2.9% in the ions' part of ε33, 3.7% in e33 and 0.6% in C33.", "In 3 doped hafnias, the standard deviation between two or three quasi-random arrangements was 0 to 2% in the monoclinic phase's mean static permittivity, 1 to 5% in the polar one's, 18 to 39% in the tetragonal one's and 7 to 43% in e33.", "In 5 doped zirconias, the standard deviation between two or three quasi-random arrangements was 0 to 1% in the monoclinic phase's mean static permittivity, 1 to 10% in the polar one's, 2 to 7% in the tetragonal one's and 3 to 32% in e33."], "doubts": ["Some of these results are doubtful; see the notes after them."], "phases": {"polar orthorhombic (Pca2₁)": {"mean_static_permittivity": {"r²SCAN+rVV10": 25.2, "r²SCAN": 25.6, "PBEsol": 26.5, "LDA": 26.2, "HSE06": 24.5}, "static_permittivity_11_22_33": {"r²SCAN+rVV10": [21.6, 24.3, 29.9], "r²SCAN": [22.0, 25.1, 29.7], "PBEsol": [22.8, 26.0, 30.6], "LDA": [21.7, 24.9, 32.1], "HSE06": [21.1, 24.0, 28.3]}, "mean_optical_permittivity": {"r²SCAN+rVV10": 4.81, "r²SCAN": 4.78, "PBEsol": 5.23, "LDA": 5.23, "HSE06": 4.46}, "e33_C_per_m2": {"r²SCAN+rVV10": -0.92, "r²SCAN": -0.76, "PBEsol": -0.83, "LDA": -0.8, "HSE06": -0.69}, "e31_C_per_m2": {"r²SCAN+rVV10": 0.03, "r²SCAN": -0.3, "PBEsol": 0.12, "LDA": 0.86, "HSE06": -0.41}, "e32_C_per_m2": {"r²SCAN+rVV10": -1.07, "r²SCAN": -1.01, "PBEsol": -0.95, "LDA": -0.89, "HSE06": -0.92}, "e15_C_per_m2": {"r²SCAN+rVV10": 0.22, "r²SCAN": 0.13, "PBEsol": 0.2, "LDA": 0.32, "HSE06": 0.09}, "e24_C_per_m2": {"r²SCAN+rVV10": 0.78, "r²SCAN": 0.75, "PBEsol": 0.79, "LDA": 0.95, "HSE06": 0.67}, "d33_pm_per_V": {"r²SCAN+rVV10": -2.1, "r²SCAN": -1.4, "PBEsol": -2.1, "LDA": -2.6, "HSE06": -1.1}, "d31_pm_per_V": {"r²SCAN+rVV10": 2.5, "r²SCAN": 0.9, "PBEsol": 2.8, "LDA": 6.0, "HSE06": 0.3}, "d32_pm_per_V": {"r²SCAN+rVV10": -3.1, "r²SCAN": -2.6, "PBEsol": -3.0, "LDA": -3.8, "HSE06": -2.1}, "d15_pm_per_V": {"r²SCAN+rVV10": 4.0, "r²SCAN": 2.4, "PBEsol": 3.7, "LDA": 5.5, "HSE06": 1.9}, "d24_pm_per_V": {"r²SCAN+rVV10": 12.8, "r²SCAN": 12.3, "PBEsol": 13.7, "LDA": 17.3, "HSE06": 10.6}, "d33f_pm_per_V": {"r²SCAN+rVV10": -2.43, "r²SCAN": -2.01, "PBEsol": -2.26, "LDA": -2.02, "HSE06": -1.78}, "C11_C22_C33_GPa": {"r²SCAN+rVV10": [344, 382, 368], "r²SCAN": [333, 377, 368], "PBEsol": [330, 367, 355], "LDA": [349, 392, 372], "HSE06": [332, 387, 379]}, "C23_C13_C12_GPa": {"r²SCAN+rVV10": [133, 114, 146], "r²SCAN": [130, 108, 137], "PBEsol": [130, 113, 142], "LDA": [142, 124, 158], "HSE06": [131, 104, 134]}, "C44_C55_C66_GPa": {"r²SCAN+rVV10": [62, 63, 99], "r²SCAN": [62, 61, 96], "PBEsol": [59, 60, 94], "LDA": [57, 63, 99], "HSE06": [65, 61, 97]}, "Hill_bulk_and_shear_moduli_GPa": {"r²SCAN+rVV10": [208, 87], "r²SCAN": [202, 87], "PBEsol": [201, 83], "LDA": [216, 85], "HSE06": [203, 89]}, "gap_eV": {"r²SCAN+rVV10": 4.09, "r²SCAN": 4.12, "PBEsol": 3.6, "LDA": 3.6, "HSE06": 5.24}, "lattice_constants_A": {"r²SCAN+rVV10": [5.254, 5.106, 5.127], "r²SCAN": [5.27, 5.116, 5.141], "PBEsol": [5.244, 5.096, 5.117], "LDA": [5.195, 5.061, 5.076], "HSE06": [5.258, 5.106, 5.129]}, "what_explains_them_in_r²SCAN+rVV10": {"volume_per_cation_site_A3": 34.39, "density_g_per_cm3": 6.81, "by_element": {"Y": {"coordination": 6.6, "bond_A": 2.266, "bader_charge_e": 2.25, "mean_born_charge_e": 3.96, "shift_against_O_pm_per_MV_per_cm": 1.35, "shift_against_O_pm_per_percent_of_strain": -1.2}, "Zr": {"coordination": 6.5, "bond_A": 2.141, "bader_charge_e": 2.68, "mean_born_charge_e": 5.28, "shift_against_O_pm_per_MV_per_cm": 1.13, "shift_against_O_pm_per_percent_of_strain": -0.72}, "Hf": {"coordination": 6.6, "bond_A": 2.128, "bader_charge_e": 2.72, "mean_born_charge_e": 5.18, "shift_against_O_pm_per_MV_per_cm": 0.98, "shift_against_O_pm_per_percent_of_strain": -0.69}, "O": {"coordination": 3.4, "bond_A": 2.148, "bader_charge_e": -1.36, "mean_born_charge_e": -2.63}}, "largest_shear_stress_that_the_held_shape_leaves_GPa": 0.4, "anions'_mean_polar_shift_A": 0.232, "vacancies'_and_guest_anions'_sites": [{"what": "anion vacancy", "bonded_sites": ["Hf", "Zr", "Zr"], "nearest_dopant_A": 4.5, "nearest_vacancy_A": 3.0}, {"what": "anion vacancy", "bonded_sites": ["Hf", "Y", "Zr"], "nearest_dopant_A": 2.1, "nearest_vacancy_A": 3.0}], "effective_polar_frequency_per_cm": 285, "ions'_part_of_the_permittivity_33": {"linear": 25.1, "between fields of ±1 MV/cm": 25.2}, "with_the_ions_clamped": {"e33_C_per_m2": 0.5, "C33_GPa": 416}, "ions'_part_of_e33_C_per_m2": {"linear": -1.42, "between strains of ±0.5%": -1.42}}}, "tetragonal (P4₂/nmc)": {"mean_static_permittivity": {"r²SCAN+rVV10": 33.0, "r²SCAN": 34.8, "PBEsol": 35.3, "LDA": 32.6, "HSE06": 34.4}, "static_permittivity's_principal_values": {"r²SCAN+rVV10": [28.7, 34.5, 35.9], "r²SCAN": [28.1, 35.2, 41.1], "PBEsol": [30.9, 36.0, 38.9], "LDA": [27.0, 34.3, 36.4], "HSE06": [27.7, 33.6, 41.8]}, "mean_optical_permittivity": {"r²SCAN+rVV10": 4.86, "r²SCAN": 4.84, "PBEsol": 5.3, "LDA": 5.32, "HSE06": 4.52}, "Hill_bulk_and_shear_moduli_GPa": {"r²SCAN+rVV10": [190, 63]}, "gap_eV": {"r²SCAN+rVV10": 4.45, "r²SCAN": 4.46, "PBEsol": 3.93, "LDA": 3.94, "HSE06": 5.64}, "lattice_constants_A": {"r²SCAN+rVV10": [5.123, 5.122, 5.148], "r²SCAN": [5.136, 5.134, 5.167], "PBEsol": [5.112, 5.11, 5.134], "LDA": [5.066, 5.063, 5.083], "HSE06": [5.122, 5.121, 5.15]}, "share_of_Hf_and_Zr_with_eight_bonds_of_those_that_vacancies_allow": {"r²SCAN+rVV10": 0.76, "r²SCAN": 0.67, "PBEsol": 0.76, "LDA": 0.9, "HSE06": 0.76}, "what_explains_them_in_r²SCAN+rVV10": {"volume_per_cation_site_A3": 33.77, "density_g_per_cm3": 6.935, "by_element": {"Y": {"coordination": 7.8, "bond_A": 2.331, "bader_charge_e": 2.26, "mean_born_charge_e": 3.97, "shift_against_O_pm_per_MV_per_cm": 0.67}, "Zr": {"coordination": 6.7, "bond_A": 2.154, "bader_charge_e": 2.69, "mean_born_charge_e": 5.36, "shift_against_O_pm_per_MV_per_cm": 1.01}, "Hf": {"coordination": 6.7, "bond_A": 2.135, "bader_charge_e": 2.73, "mean_born_charge_e": 5.26, "shift_against_O_pm_per_MV_per_cm": 1.24}, "O": {"coordination": 3.5, "bond_A": 2.167, "bader_charge_e": -1.37, "mean_born_charge_e": -2.67}}, "largest_shear_stress_that_the_held_shape_leaves_GPa": 0.6, "anions'_mean_tetragonal_shift_along_a_b_c_A": [0.08, 0.09, 0.15], "vacancies'_and_guest_anions'_sites": [{"what": "anion vacancy", "bonded_sites": ["Zr", "Zr", "Zr", "Zr"], "nearest_dopant_A": 4.2, "nearest_vacancy_A": 6.3}, {"what": "anion vacancy", "bonded_sites": ["Hf", "Zr", "Zr", "Zr"], "nearest_dopant_A": 4.2, "nearest_vacancy_A": 6.3}], "effective_polar_frequency_per_cm": 246, "ions'_part_of_the_permittivity_33": {"linear": 25.1, "between fields of ±1 MV/cm": 25.3}}}, "monoclinic (P2₁/c)": {"mean_static_permittivity": {"r²SCAN+rVV10": 18.7, "r²SCAN": 19.1, "PBEsol": 19.6, "LDA": 18.5, "HSE06": 18.4}, "static_permittivity's_principal_values": {"r²SCAN+rVV10": [16.1, 19.2, 20.8], "r²SCAN": [16.5, 19.6, 21.2], "PBEsol": [16.9, 20.0, 21.8], "LDA": [16.0, 18.9, 20.6], "HSE06": [16.1, 18.8, 20.3]}, "mean_optical_permittivity": {"r²SCAN+rVV10": 4.64, "r²SCAN": 4.61, "PBEsol": 5.03, "LDA": 5.03, "HSE06": 4.31}, "Hill_bulk_and_shear_moduli_GPa": {"r²SCAN+rVV10": [183, 87]}, "gap_eV": {"r²SCAN+rVV10": 4.03, "r²SCAN": 4.07, "PBEsol": 3.57, "LDA": 3.54, "HSE06": 5.19}, "lattice_constants_A": {"r²SCAN+rVV10": [5.32, 5.169, 5.226], "r²SCAN": [5.345, 5.189, 5.23], "PBEsol": [5.317, 5.167, 5.215], "LDA": [5.266, 5.124, 5.179], "HSE06": [5.338, 5.187, 5.214]}, "what_explains_them_in_r²SCAN+rVV10": {"angles_deg": [90.0, 90.0, 98.9], "volume_per_cation_site_A3": 35.5, "density_g_per_cm3": 6.596, "by_element": {"Y": {"coordination": 6.6, "bond_A": 2.276, "bader_charge_e": 2.24, "mean_born_charge_e": 3.94, "shift_against_O_pm_per_MV_per_cm": 0.54}, "Zr": {"coordination": 6.5, "bond_A": 2.135, "bader_charge_e": 2.67, "mean_born_charge_e": 5.19, "shift_against_O_pm_per_MV_per_cm": 0.57}, "Hf": {"coordination": 6.5, "bond_A": 2.121, "bader_charge_e": 2.72, "mean_born_charge_e": 5.16, "shift_against_O_pm_per_MV_per_cm": 0.55}, "O": {"coordination": 3.4, "bond_A": 2.144, "bader_charge_e": -1.36, "mean_born_charge_e": -2.6}}, "largest_shear_stress_that_the_held_shape_leaves_GPa": 0.4, "vacancies'_and_guest_anions'_sites": [{"what": "anion vacancy", "bonded_sites": ["Y", "Zr", "Zr"], "nearest_dopant_A": 2.1, "nearest_vacancy_A": 5.5}, {"what": "anion vacancy", "bonded_sites": ["Hf", "Zr", "Zr"], "nearest_dopant_A": 3.6, "nearest_vacancy_A": 5.5}], "effective_polar_frequency_per_cm": 338, "ions'_part_of_the_permittivity_33": {"linear": 14.5, "between fields of ±1 MV/cm": 14.5}}}}, "changes": {"from": "Hf0.25Zr0.75O2, stress-free", "the polar phase's mean static permittivity": {"r²SCAN+rVV10": 1.3, "r²SCAN": 0.9, "PBEsol": 1.2, "LDA": 2.6, "HSE06": 0.8, "methods_agree_on_the_sign": "yes"}, "the polar phase's e33, in C/m²": {"r²SCAN+rVV10": 0.67, "r²SCAN": 0.67, "PBEsol": 0.67, "LDA": 0.89, "HSE06": 0.69, "methods_agree_on_the_sign": "yes"}, "the polar phase's d33 with its plane clamped, in pm/V": {"r²SCAN+rVV10": 1.72, "r²SCAN": 1.68, "PBEsol": 1.79, "LDA": 2.43, "HSE06": 1.65, "methods_agree_on_the_sign": "yes"}, "the tetragonal phase's mean static permittivity": {"r²SCAN+rVV10": -20.5, "r²SCAN": -30.4, "PBEsol": -21.3, "LDA": -10.2, "HSE06": -22.5, "methods_agree_on_the_sign": "yes"}, "the monoclinic phase's mean static permittivity": {"r²SCAN+rVV10": -0.4, "r²SCAN": -0.4, "PBEsol": -0.4, "LDA": -0.5, "HSE06": -0.3, "methods_agree_on_the_sign": "yes"}}, "r²SCAN+rVV10_structure_of_the_polar_phase": {"cell_A": [[10.509, 0.0, 0.0], [0.0, 10.212, 0.0], [0.0, 0.0, 10.254]], "fractional_positions": {"Y": "0.9894 0.9972 0.9982; 0.7595 0.4940 0.7483; 0.4894 0.4865 0.4943; 0.4949 0.2555 0.2354", "Zr": "0.9960 0.9857 0.4992; 0.0162 0.7595 0.7506; 0.9846 0.4981 0.9950; 0.9864 0.4927 0.4954; 0.0141 0.2596 0.7528; 0.0164 0.2694 0.2374; 0.7553 0.9849 0.7638; 0.7710 0.9726 0.2534; 0.7323 0.7559 0.0033; 0.7325 0.7568 0.5040; 0.7652 0.4917 0.2480; 0.7353 0.2648 0.0043; 0.4836 0.9934 0.0049; 0.4836 0.9880 0.5063; 0.5158 0.2591 0.7502; 0.2663 0.9905 0.7531; 0.2369 0.7538 0.5047; 0.2660 0.4912 0.7478; 0.2643 0.4968 0.2481; 0.2356 0.2641 0.9976; 0.2310 0.2579 0.5006", "Hf": "0.0197 0.7550 0.2482; 0.7428 0.2655 0.4992; 0.5170 0.7572 0.7540; 0.5140 0.7572 0.2507; 0.4826 0.4978 0.9967; 0.2682 0.9877 0.2558; 0.2340 0.7604 0.9978", "O": "0.8612 0.8561 0.8759; 0.8811 0.8774 0.6236; 0.8789 0.8494 0.3734; 0.8801 0.8560 0.1312; 0.9361 0.5975 0.8242; 0.8228 0.5925 0.5583; 0.9350 0.5887 0.3133; 0.8161 0.5936 0.0717; 0.8719 0.3508 0.8771; 0.8842 0.3467 0.6160; 0.8701 0.3559 0.3670; 0.8832 0.3684 0.1204; 0.9209 0.0936 0.8040; 0.8333 0.0958 0.4206; 0.8376 0.1185 0.1352; 0.6131 0.8981 0.8815; 0.6351 0.8911 0.6320; 0.6193 0.8938 0.3786; 0.6349 0.8904 0.1310; 0.6756 0.6676 0.8331; 0.5756 0.6615 0.5843; 0.6772 0.6543 0.3277; 0.5635 0.6612 0.0751; 0.6096 0.3859 0.8800; 0.6312 0.3779 0.6245; 0.6318 0.3603 0.3686; 0.6327 0.3994 0.1193; 0.6819 0.1561 0.8306; 0.5996 0.1388 0.5704; 0.5896 0.1436 0.0777; 0.3674 0.8569 0.8786; 0.3845 0.8547 0.6293; 0.3676 0.8477 0.3771; 0.3851 0.8608 0.1284; 0.4329 0.5906 0.8201; 0.3143 0.5905 0.5741; 0.4316 0.5891 0.3061; 0.3145 0.5970 0.0655; 0.3668 0.3579 0.8690; 0.3778 0.3432 0.6241; 0.3510 0.3545 0.3692; 0.3754 0.3698 0.1120; 0.4297 0.0930 0.8289; 0.3198 0.0904 0.5758; 0.4295 0.0816 0.3358; 0.3283 0.1060 0.0916; 0.1206 0.8893 0.8703; 0.1367 0.8924 0.6241; 0.1182 0.8914 0.3749; 0.1417 0.8916 0.1290; 0.1831 0.6589 0.8206; 0.0644 0.6613 0.5718; 0.1802 0.6582 0.3255; 0.0660 0.6647 0.0700; 0.1191 0.3959 0.8739; 0.1307 0.3924 0.6224; 0.1141 0.3912 0.3713; 0.1294 0.4007 0.1249; 0.1775 0.1544 0.8271; 0.0619 0.1541 0.5755; 0.1536 0.1413 0.3283; 0.0765 0.1728 0.0727"}}, "notes_on_the_results": {"doubts": ["Of two searches for the stress-free polar phase, before any neutral vacancy was added, the less distorted cell was kept, which lay 18% of the way to another phase or variant. The other, at 44%, was 23 meV per formula unit lower in r²SCAN+rVV10.", "In r²SCAN+rVV10, r²SCAN, PBEsol and HSE06 the tetragonal cell has distorted with the cell's own period, and only 67 to 76% of the Hf and Zr that could have eight bonds keep them. That can halve its permittivity."]}, "run_times": ["one phase's search with PET-MAD, and its r²SCAN+rVV10 relaxations in our DFT code, 6 runs (94 atoms): 627 to 3,619 s each on 8 vCPUs (Intel Xeon).", "r²SCAN+rVV10 relaxations and responses to fields and strains, for 3 phases, in our DFT code (94 atoms): 7,624 s on 16 vCPUs (Intel Xeon).", "the phases relaxed again in r²SCAN, in our DFT code, with steps from PET-MAD (94 atoms): 272 s on 8 vCPUs (Intel Xeon).", "r²SCAN relaxations and responses to fields and strains, for 3 phases, in our DFT code (94 atoms): 1,875 s on 16 vCPUs (Intel Xeon).", "the phases relaxed again in PBEsol, in our DFT code, with steps from PET-MAD (94 atoms): 203 s on 8 vCPUs (Intel Xeon).", "PBEsol relaxations and responses to fields and strains, for 3 phases, in our DFT code (94 atoms): 995 s on 16 vCPUs (Intel Xeon).", "the phases relaxed again in LDA, in our DFT code, with steps from PET-MAD (94 atoms): 131 s on 8 vCPUs (AMD EPYC).", "LDA relaxations and responses to fields and strains, for 3 phases, in our DFT code (94 atoms): 955 s on 16 vCPUs (AMD EPYC).", "HSE06 relaxations and responses to fields and strains, for 3 phases, in our DFT code (94 atoms): 17,330 s on 16 vCPUs (Intel Xeon)."]}